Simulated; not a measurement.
{"formula": "RuAsTe", "space_group": "P2_1", "property": "Mössbauer parameters", "of": {"nucleus": "99Ru"}, "method": {"name": "r²SCAN", "program": "dft", "known_error": "In our tests its isomer shifts missed 11 measured ones by 0.06 mm/s on average, of a range of 1.9."}, "notes": ["The parameters are for atoms at rest. Velocities are for the γ ray of 89.4 keV. The coupling is eQVzz, for the excited level's tabulated quadrupole moment Q of +231 mb (Stone, IAEA, INDC(NDS)-0833, 2021). A site's number counts its element's sites in the structure's order.", "The isomer shift is against Ru metal, from the density at the nucleus by a straight line that is fitted to the measured shifts of 11 sites. Four of those are complex ions, which we calculated in salts of our own choice. We haven't compared this nucleus's calculated couplings with measured ones.", "Spin–orbit coupling is left out, which can move the gradients at and beside Te. In our tests it moved some heavy elements' by next to nothing, and Bi's in Bi₂Se₃ by over half.", "Where the asymmetry is near 1, the signs and Vzz's axis say little."], "caution": "The crystal's structure or ground state is in some doubt; see the notes after the results.", "values": {"sites": {"Ru1": {"isomer_shift_mm_per_s": -0.47, "quadrupole_coupling_mm_per_s": -0.46, "Vzz_1e21_V_per_m2": -5.91, "asymmetry": 0.84, "Vzz_axis": "along its bonds to As and Te"}, "Ru2": {"isomer_shift_mm_per_s": -0.49, "quadrupole_coupling_mm_per_s": -0.54, "Vzz_1e21_V_per_m2": -6.92, "asymmetry": 0.65, "Vzz_axis": "along its bonds to As and Te"}}, "mean_isomer_shift_mm_per_s": -0.48}, "structure": {"cell": {"a": 6.37, "b": 6.333, "c": 6.458, "beta": 113.32}, "sites": [["Ru", "2a", 0.2182, 0, 0.4665], ["Ru", "2a", 0.2312, 0.4988, 0.9495], ["As", "2a", 0.1501, 0.3526, 0.5772], ["As", "2a", 0.3534, 0.8596, 0.8699], ["Te", "2a", 0.1607, 0.1251, 0.0689], ["Te", "2a", 0.3476, 0.621, 0.3788]], "relaxed_in": "r²SCAN", "starting_structure": "a calculated one from the Alexandria database"}, "ground_state": {"method": "r²SCAN", "program": "dft", "energy_above_hull_meV_per_atom": 82, "magnetic_order": "none"}, "notes_on_the_results": {"notes": ["By Löwdin's projections, Ru1's d orbitals hold 7.49 electrons, and dxy + dx²−y² − (dxz + dyz)/2 − dz² is −0.16, with z along the axis of Vzz; Ru2's d orbitals hold 7.49 electrons, and dxy + dx²−y² − (dxz + dyz)/2 − dz² is −0.18, with z along the axis of Vzz. These counts move charge from anions to cations, so they compare only between sites with like neighbours, and to about 0.03 electron. A positive imbalance makes Vzz more positive, but uneven p orbitals, which aren't counted, often outweigh it.", "The remaining notes are on the crystal's structure and ground state.", "The crystal lies 82 meV per atom above another structure of this formula, one from the Materials Project in space group P2_1/c.", "Without spin–orbit coupling, a narrow gap in r²SCAN of a compound of Sb, Te, Hg or Tl can be too wide as well as too narrow."]}, "run_times": {"this_property": ["r²SCAN single point with electric field gradients (12 atoms, 180 k-points): 96 s on 4 vCPUs (Intel Xeon).", "r²SCAN single point (12 atoms, 180 k-points): 1.8 min on 4 vCPUs (Intel Xeon).", "Together these used 14 vCPU-minutes."]}}